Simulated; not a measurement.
{"material": "CuZn(110) on Si-ended Ti₃SiC₂(0001) (312 MAX structure)", "family": "metal films on conducting carbides and nitrides", "design": {"metal": "CuZn(110)", "substrate": "Ti3SiC2(0001):Si"}, "interface": "CuZn(110) on Si-ended Ti₃SiC₂(0001) (312 MAX structure)", "metal_structure": "caesium chloride", "model": "A clean film on a clean face, at 0 K. It is strained to a common cell with at least six of its atoms to a layer, and never to a smaller one or a multiple of that, even where the two lattices match, so it usually meets the face at many different sites. The work of adhesion is the work to part them, or twice the metal's surface energy if that is less. The contact angle follows from it by the Young–Dupré equation.", "method": "r²SCAN+rVV10 with PAW at 450 eV, in the DFT code. The learned potential PET-MAD searched for the face's reconstruction and the film's placing, and DFT relaxed the lowest that it found, with the ceramic's lower half held and the film's outer layers rigid. There is no dipole correction. Each material's crystal and surface energy, and an insulator's band edges, were calculated once beforehand, and aren't among this design's timed runs.", "check_against_measurements": {"summary": "The work of adhesion was compared with published wetting, mostly read at second hand (Samsonov 1980, Xiao 1996, Nicholas 1998, Frage 2002, and others). Nearly all is of liquid drops, whose works were divided by 0.78, the median ratio of the liquids' measured tensions to the calculated surface energies. Only six pairs on these crystals were scored, too few for a verdict. Changes between Ag, Cu, Co and Ni on TiN were 0.89 J/m² off, against 1.68 for predicting none. The one change of substrate was 2.7 J/m² off, against a single doubtful angle for Co on ZrN, so the least change is supported only for a change of metal. On TiN and TiC, Ag, Cu, Co and Sn came out 0.5 to 1.2 J/m² too high. Pairs that reacted in the laboratory or were disputed were left out, though some are allowed here, such as Co on TiC. The angle was not scored, and the height is unchecked. Those six are all on the rock salt structure. Two that were found later, Cu on Mo₂C and Ag on Ti₂SnC, were missed by 0.1 and 0.2 J/m². The second was calculated to wet fully, so its value is just twice silver's surface energy. The other structures are unchecked, as are films of Sb, Bi and compounds.", "properties": {"work of adhesion": {"bar": "missed, with an error in a change of 1.30 J/m² where at most 0.45 was allowed, on 4 independent changes where 8 were needed", "least_change_taken_as_resolved": "1.5 J/m²"}}}, "warnings": ["This face's ending names its highest atoms, or an ionic crystal's highest cation, which needn't make up its whole outer plane.", "The film is perfectly ordered, and none of its elements is let gather at a face. Its contact angle is only formal."], "caution": "Some of these results are doubtful; see the notes after them.", "work_of_adhesion_J_per_m2": 2.86, "work_to_part_J_per_m2": 2.86, "work_to_part_before_sides_relax_J_per_m2": 3.55, "work_to_part_by_PET_MAD_J_per_m2": 2.86, "given_back_as_sides_relax_J_per_m2": {"film": 0.18, "ceramic": 0.51}, "contact_angle_degrees": 39, "metal_surface_energy_J_per_m2": 1.61, "ceramic_surface_energy_mean_of_both_faces_J_per_m2": 3.21, "first_layer_above_highest_ceramic_atom_angstrom": 1.91, "first_layer_to_nearest_ceramic_atom": {"Cu–Ti": {"least_angstrom": 3.48, "mean_angstrom": 4.17, "film_atoms": 7, "film_atoms_near_the_least": 1, "near_means_within_angstrom": 0.35}, "Cu–C": {"least_angstrom": 4.91, "mean_angstrom": 5.28, "film_atoms": 7, "film_atoms_near_the_least": 4, "near_means_within_angstrom": 0.35}, "Cu–Si": {"least_angstrom": 2.29, "mean_angstrom": 2.37, "film_atoms": 7, "film_atoms_near_the_least": 7, "near_means_within_angstrom": 0.35}, "Zn–Ti": {"least_angstrom": 3.84, "mean_angstrom": 4.3, "film_atoms": 7, "film_atoms_near_the_least": 2, "near_means_within_angstrom": 0.35}, "Zn–C": {"least_angstrom": 5.09, "mean_angstrom": 5.35, "film_atoms": 7, "film_atoms_near_the_least": 6, "near_means_within_angstrom": 0.35}, "Zn–Si": {"least_angstrom": 2.37, "mean_angstrom": 2.48, "film_atoms": 7, "film_atoms_near_the_least": 7, "near_means_within_angstrom": 0.35}}, "in_the_top_angstrom_of_a_cell_of_the_bare_face": "1 Si", "area_angstrom2": 89.3, "film_principal_strains": [0.0671, 0.0007], "angle_as_laid_between_film_shortest_in_plane_bond_and_face_shortest_repeat_degrees": 17.5, "k_mesh": [5, 2, 1], "crystals": ["Ti₃SiC₂ is indexed in P63/mmc, with a = 3.062 Å, c = 17.650 Å, as DFT relaxed it. It started from the Crystallography Open Database's entry 9009647, which PET-MAD relaxed first.", "CuZn is indexed in Pm-3m, with a = 2.906 Å, as DFT relaxed it. It started from the Crystallography Open Database's entry 9008814, which PET-MAD relaxed first."], "structure_relaxed_by_PET_MAD": {"cell_angstrom": [[-4.592, 2.651, 0.0], [-6.123, -15.908, 0.0], [0.0, 0.0, 34.803]], "elements": ["Ti", "Ti", "Ti", "Ti", "Ti", "Ti", "Ti", "Ti", "Ti", "Ti", "Ti", "C", "C", "C", "C", "C", "C", "C", "C", "C", "C", "C", "Ti", "Ti", "Ti", "Ti", "Ti", "Ti", "Ti", "Ti", "Ti", "Ti", "Ti", "C", "C", "C", "C", "C", "C", "C", "C", "C", "C", "C", "Ti", "Ti", "Ti", "Ti", "Ti", "Ti", "Ti", "Ti", "Ti", "Ti", "Ti", "Si", "Si", "Si", "Si", "Si", "Si", "Si", "Si", "Si", "Si", "Si", "Ti", "Ti", "Ti", "Ti", "Ti", "Ti", "Ti", "Ti", "Ti", "Ti", "Ti", "C", "C", "C", "C", "C", "C", "C", "C", "C", "C", "C", "Ti", "Ti", "Ti", "Ti", "Ti", "Ti", "Ti", "Ti", "Ti", "Ti", "Ti", "C", "C", "C", "C", "C", "C", "C", "C", "C", "C", "C", "Ti", "Ti", "Ti", "Ti", "Ti", "Ti", "Ti", "Ti", "Ti", "Ti", "Ti", "Si", "Si", "Si", "Si", "Si", "Si", "Si", "Si", "Si", "Si", "Si", "Zn", "Zn", "Zn", "Zn", "Zn", "Zn", "Zn", "Cu", "Cu", "Cu", "Cu", "Cu", "Cu", "Cu", "Zn", "Zn", "Zn", "Zn", "Zn", "Zn", "Zn", "Cu", "Cu", "Cu", "Cu", "Cu", "Cu", "Cu", "Zn", "Zn", "Zn", "Zn", "Zn", "Zn", "Zn", "Cu", "Cu", "Cu", "Cu", "Cu", "Cu", "Cu", "Zn", "Zn", "Zn", "Zn", "Zn", "Zn", "Zn", "Cu", "Cu", "Cu", "Cu", "Cu", "Cu", "Cu"], "positions_angstrom": [[-6.122, -14.14, 5.5], [-4.591, -11.488, 5.5], [-7.653, -11.488, 5.5], [-7.653, -6.186, 5.5], [-6.122, -8.837, 5.5], [-6.122, -3.534, 5.5], [-4.591, -6.186, 5.5], [-4.591, -0.883, 5.5], [-3.06, -3.534, 5.5], [-9.184, -14.14, 5.5], [-1.53, -0.883, 5.5], [-9.184, -12.372, 6.531], [-7.653, -9.721, 6.531], [-6.122, -12.372, 6.531], [-6.122, -7.069, 6.531], [-4.591, -9.721, 6.531], [-4.591, -4.418, 6.531], [-3.061, -7.069, 6.531], [-3.061, -1.767, 6.531], [-6.122, -1.767, 6.531], [-7.653, -15.023, 6.531], [-4.591, 0.885, 6.531], [-7.653, -13.256, 7.865], [-6.122, -10.605, 7.865], [-9.184, -10.605, 7.865], [-4.592, -7.953, 7.865], [-7.653, -7.953, 7.865], [-3.061, -5.302, 7.865], [-6.122, -5.302, 7.865], [-1.53, -2.651, 7.865], [-4.592, -2.651, 7.865], [-10.715, -13.256, 7.865], [-3.061, 0.001, 7.865], [-6.123, -14.14, 9.128], [-4.592, -11.488, 9.128], [-7.653, -11.488, 9.128], [-7.653, -6.186, 9.128], [-6.123, -8.837, 9.128], [-6.123, -3.534, 9.128], [-4.592, -6.186, 9.128], [-4.592, -0.883, 9.128], [-3.061, -3.534, 9.128], [-9.184, -14.14, 9.128], [-1.53, -0.883, 9.128], [-9.184, -12.372, 10.231], [-7.654, -9.721, 10.231], [-6.123, -12.372, 10.231], [-6.123, -7.07, 10.231], [-4.592, -9.721, 10.231], [-4.592, -4.418, 10.231], [-3.061, -7.07, 10.231], [-3.061, -1.767, 10.231], [-6.123, -1.767, 10.231], [-7.654, -15.024, 10.231], [-4.592, 0.884, 10.231], [-7.654, -13.257, 12.272], [-6.123, -10.605, 12.272], [-9.185, -10.605, 12.272], [-4.592, -7.954, 12.272], [-7.654, -7.954, 12.272], [-3.062, -5.303, 12.272], [-6.123, -5.303, 12.272], [-1.531, -2.651, 12.272], [-4.592, -2.651, 12.272], [0.0, 0.0, 12.272], [-3.062, 0.0, 12.272], [-9.187, -12.37, 14.296], [-7.651, -9.715, 14.302], [-6.123, -12.365, 14.296], [-6.114, -7.07, 14.304], [-4.586, -9.717, 14.306], [-4.583, -4.419, 14.311], [-3.05, -7.071, 14.308], [-3.06, -1.768, 14.312], [-6.114, -1.768, 14.314], [-1.534, 0.884, 14.3], [-4.594, 0.881, 14.308], [-6.124, -14.137, 15.401], [-4.59, -11.481, 15.411], [-7.653, -11.482, 15.404], [-7.643, -6.192, 15.416], [-6.12, -8.838, 15.415], [-6.109, -3.538, 15.422], [-4.58, -6.194, 15.415], [-4.59, -0.886, 15.426], [-3.053, -3.536, 15.426], [-3.065, 1.764, 15.408], [-1.535, -0.887, 15.418], [-7.657, -13.248, 16.676], [-6.121, -10.594, 16.711], [-9.186, -10.583, 16.686], [-4.589, -7.97, 16.718], [-7.649, -7.958, 16.721], [-3.049, -5.295, 16.709], [-6.106, -5.32, 16.708], [-1.536, -2.644, 16.739], [-4.569, -2.651, 16.723], [-4.606, 2.647, 16.697], [-3.06, -0.0, 16.719], [-9.192, -12.357, 17.94], [-7.654, -9.703, 18.017], [-6.137, -12.353, 17.974], [-6.098, -7.096, 18.008], [-4.596, -9.73, 18.036], [-4.558, -4.423, 18.019], [-3.05, -7.106, 17.979], [-3.033, -1.767, 18.058], [-6.126, -1.766, 18.015], [-1.54, 0.869, 17.99], [-4.601, 0.911, 18.016], [-6.14, -14.133, 19.042], [-4.622, -11.491, 19.144], [-7.702, -11.478, 19.07], [-7.63, -6.23, 19.104], [-6.123, -8.848, 19.155], [-6.122, -3.558, 19.044], [-4.536, -6.198, 19.095], [-4.576, -0.863, 19.085], [-3.067, -3.526, 19.212], [-3.036, 1.82, 19.073], [-1.52, -0.857, 19.199], [-7.508, -13.178, 21.089], [-6.372, -10.737, 21.214], [-9.516, -10.633, 21.124], [-3.933, -7.549, 21.252], [-7.612, -8.271, 21.284], [-2.803, -5.376, 21.166], [-6.066, -6.245, 21.225], [-1.17, -2.87, 21.301], [-4.916, -2.59, 21.064], [-5.848, -15.717, 21.164], [-3.262, 0.303, 21.143], [-12.776, -14.394, 22.97], [-12.91, -11.518, 23.272], [-16.367, -15.192, 23.324], [-15.961, -20.956, 23.337], [-16.171, -17.968, 23.286], [-15.299, -24.062, 23.211], [-19.66, -24.429, 23.358], [-14.985, -13.032, 23.268], [-10.699, -13.019, 23.455], [-14.011, -16.724, 22.532], [-18.251, -19.476, 23.076], [-13.911, -19.334, 23.379], [-17.624, -22.868, 23.266], [-17.304, -25.593, 23.13], [-14.572, -14.814, 25.172], [-14.928, -11.789, 25.367], [-14.165, -17.622, 25.166], [-17.849, -21.125, 25.185], [-13.698, -20.92, 25.284], [-17.444, -24.282, 25.289], [-17.036, -27.193, 25.236], [-12.642, -13.155, 25.2], [-19.345, -25.912, 25.271], [-12.247, -16.02, 25.089], [-15.868, -19.47, 25.309], [-16.574, -16.492, 25.336], [-15.617, -22.559, 25.204], [-19.694, -22.859, 25.266], [-12.491, -14.575, 27.248], [-12.929, -11.545, 27.248], [-16.646, -14.954, 27.248], [-15.772, -21.014, 27.248], [-16.209, -17.984, 27.248], [-15.334, -24.044, 27.248], [-19.489, -24.423, 27.248], [-14.787, -13.249, 27.248], [-10.632, -12.87, 27.248], [-14.35, -16.279, 27.248], [-18.068, -19.688, 27.248], [-13.913, -19.31, 27.248], [-17.63, -22.718, 27.248], [-17.193, -25.748, 27.248], [-14.569, -14.764, 29.303], [-15.006, -11.734, 29.303], [-14.131, -17.794, 29.303], [-17.849, -21.203, 29.303], [-13.694, -20.825, 29.303], [-17.412, -24.234, 29.303], [-16.974, -27.264, 29.303], [-12.71, -13.06, 29.303], [-19.27, -25.938, 29.303], [-12.273, -16.09, 29.303], [-15.99, -19.499, 29.303], [-16.428, -16.469, 29.303], [-15.553, -22.529, 29.303], [-19.708, -22.908, 29.303]]}, "structure_relaxed_by_DFT": {"cell_angstrom": [[-4.592, 2.651, 0.0], [-6.123, -15.908, 0.0], [0.0, 0.0, 34.803]], "elements": ["Ti", "Ti", "Ti", "Ti", "Ti", "Ti", "Ti", "Ti", "Ti", "Ti", "Ti", "C", "C", "C", "C", "C", "C", "C", "C", "C", "C", "C", "Ti", "Ti", "Ti", "Ti", "Ti", "Ti", "Ti", "Ti", "Ti", "Ti", "Ti", "C", "C", "C", "C", "C", "C", "C", "C", "C", "C", "C", "Ti", "Ti", "Ti", "Ti", "Ti", "Ti", "Ti", "Ti", "Ti", "Ti", "Ti", "Si", "Si", "Si", "Si", "Si", "Si", "Si", "Si", "Si", "Si", "Si", "Ti", "Ti", "Ti", "Ti", "Ti", "Ti", "Ti", "Ti", "Ti", "Ti", "Ti", "C", "C", "C", "C", "C", "C", "C", "C", "C", "C", "C", "Ti", "Ti", "Ti", "Ti", "Ti", "Ti", "Ti", "Ti", "Ti", "Ti", "Ti", "C", "C", "C", "C", "C", "C", "C", "C", "C", "C", "C", "Ti", "Ti", "Ti", "Ti", "Ti", "Ti", "Ti", "Ti", "Ti", "Ti", "Ti", "Si", "Si", "Si", "Si", "Si", "Si", "Si", "Si", "Si", "Si", "Si", "Zn", "Zn", "Zn", "Zn", "Zn", "Zn", "Zn", "Cu", "Cu", "Cu", "Cu", "Cu", "Cu", "Cu", "Zn", "Zn", "Zn", "Zn", "Zn", "Zn", "Zn", "Cu", "Cu", "Cu", "Cu", "Cu", "Cu", "Cu", "Zn", "Zn", "Zn", "Zn", "Zn", "Zn", "Zn", "Cu", "Cu", "Cu", "Cu", "Cu", "Cu", "Cu", "Zn", "Zn", "Zn", "Zn", "Zn", "Zn", "Zn", "Cu", "Cu", "Cu", "Cu", "Cu", "Cu", "Cu"], "positions_angstrom": [[-6.122, -14.14, 5.5], [-4.591, -11.488, 5.5], [-7.653, -11.488, 5.5], [-7.653, -6.186, 5.5], [-6.122, -8.837, 5.5], [-6.122, -3.534, 5.5], [-4.591, -6.186, 5.5], [-4.591, -0.883, 5.5], [-3.06, -3.534, 5.5], [-9.184, -14.14, 5.5], [-1.53, -0.883, 5.5], [-9.184, -12.372, 6.531], [-7.653, -9.721, 6.531], [-6.122, -12.372, 6.531], [-6.122, -7.069, 6.531], [-4.591, -9.721, 6.531], [-4.591, -4.418, 6.531], [-3.061, -7.069, 6.531], [-3.061, -1.767, 6.531], [-6.122, -1.767, 6.531], [-7.653, -15.023, 6.531], [-4.591, 0.885, 6.531], [-7.653, -13.256, 7.865], [-6.122, -10.605, 7.865], [-9.184, -10.605, 7.865], [-4.592, -7.953, 7.865], [-7.653, -7.953, 7.865], [-3.061, -5.302, 7.865], [-6.122, -5.302, 7.865], [-1.53, -2.651, 7.865], [-4.592, -2.651, 7.865], [-10.715, -13.256, 7.865], [-3.061, 0.001, 7.865], [-6.123, -14.14, 9.128], [-4.592, -11.488, 9.128], [-7.653, -11.488, 9.128], [-7.653, -6.186, 9.128], [-6.123, -8.837, 9.128], [-6.123, -3.534, 9.128], [-4.592, -6.186, 9.128], [-4.592, -0.883, 9.128], [-3.061, -3.534, 9.128], [-9.184, -14.14, 9.128], [-1.53, -0.883, 9.128], [-9.184, -12.372, 10.231], [-7.654, -9.721, 10.231], [-6.123, -12.372, 10.231], [-6.123, -7.07, 10.231], [-4.592, -9.721, 10.231], [-4.592, -4.418, 10.231], [-3.061, -7.07, 10.231], [-3.061, -1.767, 10.231], [-6.123, -1.767, 10.231], [-7.654, -15.024, 10.231], [-4.592, 0.884, 10.231], [-7.654, -13.257, 12.272], [-6.123, -10.605, 12.272], [-9.185, -10.605, 12.272], [-4.592, -7.954, 12.272], [-7.654, -7.954, 12.272], [-3.062, -5.303, 12.272], [-6.123, -5.303, 12.272], [-1.531, -2.651, 12.272], [-4.592, -2.651, 12.272], [0.0, 0.0, 12.272], [-3.062, 0.0, 12.272], [-9.19, -12.371, 14.287], [-7.655, -9.716, 14.297], [-6.126, -12.366, 14.29], [-6.124, -7.073, 14.296], [-4.594, -9.72, 14.3], [-4.591, -4.421, 14.294], [-3.061, -7.073, 14.296], [-3.063, -1.768, 14.298], [-6.122, -1.768, 14.296], [-1.536, 0.883, 14.289], [-4.598, 0.88, 14.296], [-6.129, -14.137, 15.395], [-4.595, -11.483, 15.409], [-7.659, -11.483, 15.4], [-7.654, -6.19, 15.411], [-6.126, -8.837, 15.41], [-6.12, -3.537, 15.404], [-4.591, -6.191, 15.404], [-4.594, -0.884, 15.408], [-3.06, -3.535, 15.41], [-3.069, 1.767, 15.4], [-1.537, -0.886, 15.406], [-7.665, -13.252, 16.657], [-6.127, -10.598, 16.692], [-9.191, -10.592, 16.666], [-4.597, -7.964, 16.69], [-7.655, -7.956, 16.699], [-3.053, -5.298, 16.675], [-6.122, -5.316, 16.671], [-1.534, -2.648, 16.698], [-4.587, -2.651, 16.682], [-4.607, 2.645, 16.672], [-3.064, 0.002, 16.688], [-9.198, -12.367, 17.924], [-7.652, -9.706, 17.995], [-6.141, -12.358, 17.944], [-6.117, -7.088, 17.981], [-4.604, -9.721, 17.996], [-4.575, -4.412, 17.964], [-3.058, -7.091, 17.943], [-3.048, -1.765, 18.0], [-6.129, -1.774, 17.966], [-1.549, 0.873, 17.958], [-4.606, 0.9, 17.977], [-6.145, -14.143, 18.999], [-4.61, -11.488, 19.091], [-7.702, -11.494, 19.046], [-7.658, -6.204, 19.082], [-6.124, -8.844, 19.127], [-6.128, -3.568, 19.025], [-4.56, -6.172, 19.035], [-4.586, -0.878, 19.043], [-3.065, -3.529, 19.123], [-3.056, 1.808, 19.06], [-1.536, -0.87, 19.134], [-7.484, -13.234, 21.037], [-6.256, -10.85, 21.141], [-9.505, -10.579, 21.065], [-4.053, -7.478, 21.155], [-7.628, -8.08, 21.23], [-2.804, -5.314, 21.102], [-6.05, -5.917, 21.131], [-1.208, -2.874, 21.238], [-4.851, -2.658, 21.018], [-5.974, -15.732, 21.117], [-3.241, 0.223, 21.079], [-12.703, -14.399, 22.941], [-12.864, -11.549, 23.226], [-16.306, -15.255, 23.247], [-16.015, -20.889, 23.249], [-16.192, -18.001, 23.314], [-15.249, -24.071, 23.223], [-19.648, -24.385, 23.294], [-14.942, -13.078, 23.203], [-10.63, -13.028, 23.408], [-13.983, -16.731, 22.6], [-18.331, -19.414, 22.916], [-13.916, -19.344, 23.306], [-17.566, -22.855, 23.117], [-17.306, -25.583, 23.08], [-14.522, -14.834, 25.092], [-14.892, -11.813, 25.296], [-14.171, -17.616, 25.1], [-17.835, -21.111, 25.102], [-13.634, -20.96, 25.189], [-17.408, -24.271, 25.203], [-16.997, -27.188, 25.171], [-12.589, -13.166, 25.158], [-19.315, -25.903, 25.18], [-12.209, -16.071, 24.986], [-15.784, -19.516, 25.273], [-16.591, -16.475, 25.288], [-15.62, -22.506, 25.128], [-19.634, -22.867, 25.227], [-12.476, -14.584, 27.17], [-12.913, -11.554, 27.17], [-16.63, -14.963, 27.17], [-15.756, -21.023, 27.17], [-16.193, -17.993, 27.17], [-15.318, -24.053, 27.17], [-19.473, -24.432, 27.17], [-14.772, -13.258, 27.17], [-10.617, -12.88, 27.17], [-14.334, -16.288, 27.17], [-18.052, -19.697, 27.17], [-13.897, -19.319, 27.17], [-17.614, -22.728, 27.17], [-17.177, -25.758, 27.17], [-14.553, -14.774, 29.225], [-14.99, -11.743, 29.225], [-14.116, -17.804, 29.225], [-17.833, -21.212, 29.225], [-13.678, -20.834, 29.225], [-17.396, -24.243, 29.225], [-16.958, -27.273, 29.225], [-12.694, -13.069, 29.225], [-19.255, -25.947, 29.225], [-12.257, -16.099, 29.225], [-15.974, -19.508, 29.225], [-16.412, -16.478, 29.225], [-15.537, -22.538, 29.225], [-19.692, -22.917, 29.225]]}, "notes_on_the_results": {"known_limit": "The work to part is the strained film's, while the metal's surface energy is the unstrained one. The contact angle, the cap on the work of adhesion and any interface energy therefore mix the two, and may be biased where the strain changes the film's area by over 5%, as it does in this cell. The size of that bias wasn't calculated. "}, "run_times": ["search of a film's placings with PET-MAD (188 atoms): 136 s on 16 vCPUs (AMD EPYC).", "r²SCAN+rVV10 relaxation of a slab, 6 runs (56 to 188 atoms): 124 to 3,328 s each on 16 vCPUs (AMD EPYC, Intel Xeon)."]}